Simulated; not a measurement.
{"formula": "BaLaCuSe3", "space_group": "Cmcm", "property": "Seebeck coefficient against doping and temperature", "of": {"carriers": "holes"}, "method": {"name": "Boltzmann equation at a constant relaxation time, on r²SCAN's bands with spin–orbit coupling and without rVV10", "program": "The DFT code and BoltzTraP2 26.3.1", "known_error": "In our only tests with gaps over 1 eV in r²SCAN, on three oxides and TiCoSb, whose gaps reach 2.2 eV, it fell short of all 14 measured coefficients, typically by a third. Our checks add no k-points between the lines that a note describes, so a value can occasionally be off by several times what they show, above all where many bands cross near an edge, as in a supercell."}, "notes": ["Each mass is that of one parabolic band with as many holes and the same conductivity or Seebeck coefficient.", "The values without an axis are for grains of all orientations side by side.", "While one sign of carrier conducts, the coefficient depends on how the relaxation time changes with energy, and not on its length. The second set of values has scattering in proportion to the density of states, which in doped crystals missed measurements by more, nearly always falling short, and sometimes had the wrong sign.", "Doping only moves the Fermi level in the static crystal's bands, which is crude at 10²¹ per cm³. Phonon drag and polarons are left out, and whether the crystal can be so doped or so heated isn't calculated.", "The remaining notes are on the crystal's structure and ground state.", "r²SCAN+rVV10 puts Cu's and Ag's filled d levels too high, so such a compound's gap is typically 0.6 to 1.1 eV too narrow, and can close."], "caution": "Some of these results are doubtful; see the notes after them.", "values": {"net_doping_per_cm3": [1e+18, 1e+19, 1e+20, 1e+21], "seebeck_coefficient_microvolt_per_K": {"300 K": [516, 324, 162, 60], "600 K": [649, 452, 264, 118], "900 K": [724, 529, 335, 164]}, "seebeck_coefficient_with_scattering_by_density_of_states_microvolt_per_K": {"300 K": [420, 228, 77, -1], "600 K": [544, 347, 162, 28], "900 K": [609, 423, 230, 66]}, "seebeck_coefficient_by_axis_microvolt_per_K": {"a": {"300 K": [498, 306, 151, 71], "600 K": [650, 453, 268, 133], "900 K": [734, 540, 346, 179]}, "b": {"300 K": [529, 336, 170, 62], "600 K": [653, 456, 266, 108], "900 K": [714, 519, 323, 144]}, "c": {"300 K": [539, 345, 170, 36], "600 K": [644, 447, 254, 99], "900 K": [715, 520, 325, 158]}}, "conductivity_over_relaxation_time_1e18_per_ohm_m_s": {"300 K": [0.025, 0.24, 2.1, 14], "600 K": [0.017, 0.17, 1.6, 12], "900 K": [0.013, 0.13, 1.2, 9.8]}, "conductivity_over_relaxation_time_by_axis_1e18_per_ohm_m_s": {"a": {"300 K": [0.037, 0.36, 2.8, 18], "600 K": [0.024, 0.24, 2.2, 17], "900 K": [0.018, 0.18, 1.7, 14]}, "b": {"300 K": [0.021, 0.21, 1.9, 13], "600 K": [0.016, 0.16, 1.5, 11], "900 K": [0.011, 0.11, 1.1, 8.5]}, "c": {"300 K": [0.017, 0.17, 1.6, 9.4], "600 K": [0.013, 0.13, 1.2, 7.8], "900 K": [0.0089, 0.088, 0.85, 6.5]}}, "undoped_seebeck_coefficient_microvolt_per_K": {"600 K": -536, "900 K": -468}, "undoped_seebeck_coefficient_with_scattering_by_density_of_states_microvolt_per_K": {"600 K": -986, "900 K": -750}, "undoped_seebeck_coefficient_by_axis_microvolt_per_K": {"a": {"600 K": -611, "900 K": -504}, "b": {"600 K": -456, "900 K": -427}, "c": {"600 K": -464, "900 K": -433}}, "undoped_conductivity_over_relaxation_time_1e18_per_ohm_m_s": {"600 K": 6.6e-06, "900 K": 0.0012}, "undoped_conductivity_over_relaxation_time_by_axis_1e18_per_ohm_m_s": {"a": {"600 K": 1e-05, "900 K": 0.0018}, "b": {"600 K": 5.3e-06, "900 K": 0.00094}, "c": {"600 K": 4.4e-06, "900 K": 0.00076}}, "undoped_carriers_of_each_sign_per_cm3": {"600 K": 110000000000000.0, "900 K": 2.1e+16}, "fermi_level_below_the_valence_band_top_eV": {"300 K": [-0.09, -0.02, 0.05, 0.19], "600 K": [-0.25, -0.13, 0.0, 0.16], "900 K": [-0.45, -0.27, -0.09, 0.12]}, "conductivity_mass_in_electron_masses": {"300 K": [1.1, 1.2, 1.3, 2.1], "600 K": [1.6, 1.6, 1.7, 2.4], "900 K": [2.2, 2.2, 2.3, 2.9]}, "seebeck_mass_in_electron_masses": {"300 K": [1.2, 1.2, 1.5, 2.0], "600 K": [1.7, 1.7, 1.8, 2.2], "900 K": [2.0, 2.0, 2.1, 2.3]}, "highest_power_factor_over_relaxation_time_1e10_W_per_m_K2_s": {"300 K": 6.0, "600 K": 17, "900 K": 26}, "doping_at_that_power_factor_per_cm3": {"300 K": 2e+20, "600 K": 7e+20, "900 K": 1e+21}, "seebeck_coefficient_at_that_power_factor_microvolt_per_K": {"300 K": 120, "600 K": 133, "900 K": 164}, "gap_of_these_bands_eV": 1.39}, "structure": {"cell": {"a": 4.277, "b": 13.887, "c": 11.127}, "sites": [["Ba", "4c", 0, 0.2545, 0.25], ["La", "4a", 0, 0, 0], ["Cu", "4c", 0, 0.5333, 0.25], ["Se", "4c", 0, 0.9312, 0.25], ["Se", "8f", 0, 0.3606, 0.5731]], "relaxed_in": "r²SCAN+rVV10", "starting_structure": "a calculated one from the Open Quantum Materials Database"}, "ground_state": {"method": "r²SCAN+rVV10", "program": "dft", "energy_above_hull_meV_per_atom": 0, "magnetic_order": "none"}, "notes_on_the_results": {"notes": ["The bands have a gap of 1.39 eV, against a gap of 1.44 eV without spin–orbit coupling. r²SCAN puts empty f bands too low and filled ones too high, so these results would be unreliable if the narrow f bands of La lay near a band edge, which this calculation doesn't tell.", "Within 0.3 eV of their top, the valence bands have maxima at Γ (one valley), at Γ (one valley, 0.05 eV lower), at Γ (one valley, 0.19 eV lower) and at the zone-boundary point k = (0, 0, 0.5) (one valley, 0.26 eV lower). Here k is in the reciprocal axes of the conventional cell. Valleys with a barrier of under 15 meV between them count as one. Where two bands cross, the interpolation can make the crossing look like a valley.", "The sums count the calculated bands' states within 1.2 eV of the band edges, with BoltzTraP2's limit on the Fermi function's argument (fd._FD_XMAX) set to 60. For the second set, our script finds the mean squared velocity at each energy in bins of 0.005 meV, on up to eight randomly shifted k-meshes.", "BoltzTraP2 interpolated the bands from 522 k-points that symmetry leaves distinct, and misses further points near the edges by about 1 meV. The crystal's lattice planes lie up to 11.1 Å apart, so each k-point near a band edge was put on a line of 16 across the zone, at right angles to those planes. As a check, the sums were repeated with lines of half as many, and with a Fourier series that is smoother from one line to the next, each time with other random shifts. That changes the given tables of Seebeck coefficients and conductivities by 5% or less, with a coefficient's size taken as at least 86 μV/K and at most 500.", "At 900 K and light doping, the undoped crystal's own electrons and holes shrink the second set's values. Those values then hang on the gap.", "The undoped values hang on the gap, and the coefficient above all on the assumption that electrons and holes have the same relaxation time. At 600 and 900 K they hold only for a perfect crystal, since a real one's defects can outnumber so few carriers. At 300 K so few carriers cross the gap that they aren't given.", "The highest power factor is sought among the dopings of 10¹⁷ to 10²¹ per cm³ that give the coefficient the carriers' own sign, and leave the Fermi level within 0.5 eV of the gap. At 900 K it is still rising at one of those limits."]}, "run_times": {"this_property": ["r²SCAN single point, 2 runs (12 atoms): 12 s (40 k-points) and 23 s (108 k-points) on 4 vCPUs (AMD EPYC).", "r²SCAN single point with band energies (12 atoms, 40 k-points, bands at 53 k-points): 11 s on 16 vCPUs (AMD EPYC).", "r²SCAN single point with band energies (12 atoms, 40 k-points, bands at 8 k-points): 17 s on 4 vCPUs (AMD EPYC).", "r²SCAN+SOC single point with band energies, 3 runs (12 atoms, 40 k-points): from 29 s (bands at 42 k-points) to 83 s (bands at 95 k-points) on 16 vCPUs (Intel Xeon), summing to 2.4 min.", "r²SCAN+SOC single point with band energies, 2 runs (12 atoms, 40 k-points): 4.6 min (bands at 200 k-points) and 4.8 min (bands at 201 k-points) on 16 vCPUs (Intel Xeon).", "BoltzTraP2, band interpolation and Boltzmann transport, 3 runs (12 atoms, 14 bands): from 9 s (278 irreducible k-points) to 13 s (522 irreducible k-points) on 4 vCPUs (AMD EPYC), summing to 31 s.", "BoltzTraP2, band interpolation and search for valleys (12 atoms, 14 bands, 127 irreducible k-points): 3 s on 4 vCPUs (AMD EPYC).", "Together these used 3.3 vCPU-hours."]}}